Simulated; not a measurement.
{"series": "Ions by the loss of H from TaH₃₋ₙFₙ, in the gas", "what_changes": "the number of H ligands that F replaces, n", "about": "These values are gathered from the members' own records, and the series may have further members that aren't given here. A pair of members is compared in the methods that have both. The methods disagree on it if two put it in opposite orders, each by more than any stated margin, and it's otherwise too close to tell if one is within that margin. Signs are counted likewise. A percentage is null where the mean size is within the margin. Agreement between methods doesn't show that they're right.", "quantities": [{"quantity": "the threshold at 0 K of dissociative attachment, with the electron on what is lost, in eV", "methods_and_checks": ["A threshold is the least energy that an electron has to bring for the parts at rest, with no barrier or resonance calculated, and a negative one means that the step gives out energy. Single points in PySCF, in a triple-zeta basis with diffuse functions (quadruple zeta for CCSD(T)), on ωB97X-D3(BJ) structures, with a shared spin–orbit shift and, unless the value is vertical, zero-point energy. A member may never have been made. Each ion has the lowest form that any start reached. Other isomers weren't searched for, and may lie lower. Thresholds of attachment aren't checked against measurements."], "members": [{"member": "e⁻ + TaH3 → TaH2 + H⁻", "note": "The doublet of TaH2 lies too close to its quartet to be sure of its spin.", "ωB97M-V": 2.45, "PBE0-D3(BJ)": 2.47, "r²SCAN-D4": 2.44, "B2GP-PLYP-D3(BJ)": 2.65, "CCSD(T)": 2.48}, {"member": "e⁻ + TaH2F → TaHF + H⁻", "note": "The doublet of TaHF lies too close to its quartet to be sure of its spin.", "ωB97M-V": 2.59, "PBE0-D3(BJ)": 2.62, "r²SCAN-D4": 2.6, "B2GP-PLYP-D3(BJ)": 2.77, "CCSD(T)": 2.58}, {"member": "e⁻ + TaHF2 → TaF2 + H⁻", "note": "The methods disagree on the spin of TaF2: the doublet is lower in ωB97M-V, by up to 0.05 eV. The relaxed TaF2 is taken as the quartet in every method. The singlet of TaHF2 lies too close to its triplet to be sure of its spin.", "ωB97M-V": 2.48, "PBE0-D3(BJ)": 2.48, "r²SCAN-D4": 2.45, "B2GP-PLYP-D3(BJ)": 2.6, "CCSD(T)": 2.41}], "agreement": {"margin": 0.05, "all methods": {"on_each_member's_sign": {"agree": 3, "disagree": 0}, "on_each_pair's_order": {"agree": 2, "disagree": 0, "too_close_to_tell": 1}}, "PBE0-D3(BJ) against ωB97M-V": {"on_each_member's_sign": {"agree": 3, "disagree": 0}, "on_each_pair's_order": {"agree": 2, "disagree": 0, "too_close_to_tell": 1}, "mean_difference": 0.0167, "mean_absolute_difference_as_percent_of_the_mean_size": 0.7, "mean_absolute_difference_in_changes_between_members_as_percent_of_their_mean_size": 21.4}, "r²SCAN-D4 against ωB97M-V": {"on_each_member's_sign": {"agree": 3, "disagree": 0}, "on_each_pair's_order": {"agree": 2, "disagree": 0, "too_close_to_tell": 1}, "mean_difference": -0.01, "mean_absolute_difference_as_percent_of_the_mean_size": 0.7, "mean_absolute_difference_in_changes_between_members_as_percent_of_their_mean_size": 28.6}, "B2GP-PLYP-D3(BJ) against ωB97M-V": {"on_each_member's_sign": {"agree": 3, "disagree": 0}, "on_each_pair's_order": {"agree": 2, "disagree": 0, "too_close_to_tell": 1}, "mean_difference": 0.167, "mean_absolute_difference_as_percent_of_the_mean_size": 6.6, "mean_absolute_difference_in_changes_between_members_as_percent_of_their_mean_size": 57.1}, "CCSD(T) against ωB97M-V": {"on_each_member's_sign": {"agree": 3, "disagree": 0}, "on_each_pair's_order": {"agree": 2, "disagree": 0, "too_close_to_tell": 1}, "mean_difference": -0.0167, "mean_absolute_difference_as_percent_of_the_mean_size": 1.5, "mean_absolute_difference_in_changes_between_members_as_percent_of_their_mean_size": 71.4}}}, {"quantity": "the threshold at 0 K of dissociative ionisation, in eV", "methods_and_checks": ["A threshold is the least energy that an electron has to bring for the parts at rest, with no barrier or resonance calculated, and a negative one means that the step gives out energy. Single points in PySCF, in a triple-zeta basis with diffuse functions (quadruple zeta for CCSD(T)), on ωB97X-D3(BJ) structures, with a shared spin–orbit shift and, unless the value is vertical, zero-point energy. A member may never have been made. Each ion has the lowest form that any start reached. Other isomers weren't searched for, and may lie lower. The check that follows covers only the members that are marked as within it. On 16 measured thresholds of dissociative ionisation (of halomethanes, three hydrides and three carbonyls), ωB97M-V is off by a mean of 0.25 eV (2.1%), which passes the limit of 3% that was set beforehand, as do its trends."], "members": [{"member": "e⁻ + TaH3 → TaH2⁺ + H + 2 e⁻", "ωB97M-V": 10.55, "PBE0-D3(BJ)": 10.52, "r²SCAN-D4": 10.6, "B2GP-PLYP-D3(BJ)": 10.45, "CCSD(T)": 10.55}, {"member": "e⁻ + TaH2F → TaHF⁺ + H + 2 e⁻", "ωB97M-V": 10.87, "PBE0-D3(BJ)": 10.8, "r²SCAN-D4": 10.84, "B2GP-PLYP-D3(BJ)": 10.77, "CCSD(T)": 10.86}, {"member": "e⁻ + TaHF2 → TaF2⁺ + H + 2 e⁻", "note": "The singlet of TaHF2 lies too close to its triplet to be sure of its spin.", "ωB97M-V": 11.23, "PBE0-D3(BJ)": 11.16, "r²SCAN-D4": 11.16, "B2GP-PLYP-D3(BJ)": 11.14, "CCSD(T)": 11.24}], "agreement": {"margin": 0.05, "all methods": {"on_each_member's_sign": {"agree": 3, "disagree": 0}, "on_each_pair's_order": {"agree": 3, "disagree": 0}}, "PBE0-D3(BJ) against ωB97M-V": {"on_each_member's_sign": {"agree": 3, "disagree": 0}, "on_each_pair's_order": {"agree": 3, "disagree": 0}, "mean_difference": -0.0567, "mean_absolute_difference_as_percent_of_the_mean_size": 0.5, "mean_absolute_difference_in_changes_between_members_as_percent_of_their_mean_size": 5.9}, "r²SCAN-D4 against ωB97M-V": {"on_each_member's_sign": {"agree": 3, "disagree": 0}, "on_each_pair's_order": {"agree": 3, "disagree": 0}, "mean_difference": -0.0167, "mean_absolute_difference_as_percent_of_the_mean_size": 0.5, "mean_absolute_difference_in_changes_between_members_as_percent_of_their_mean_size": 17.6}, "B2GP-PLYP-D3(BJ) against ωB97M-V": {"on_each_member's_sign": {"agree": 3, "disagree": 0}, "on_each_pair's_order": {"agree": 3, "disagree": 0}, "mean_difference": -0.0967, "mean_absolute_difference_as_percent_of_the_mean_size": 0.9, "mean_absolute_difference_in_changes_between_members_as_percent_of_their_mean_size": 1.5}, "CCSD(T) against ωB97M-V": {"on_each_member's_sign": {"agree": 3, "disagree": 0}, "on_each_pair's_order": {"agree": 3, "disagree": 0}, "mean_difference": 0.0, "mean_absolute_difference_as_percent_of_the_mean_size": 0.1, "mean_absolute_difference_in_changes_between_members_as_percent_of_their_mean_size": 2.9}}}, {"quantity": "the threshold at 0 K of dissociative attachment, with the electron on what remains, in eV", "methods_and_checks": ["A threshold is the least energy that an electron has to bring for the parts at rest, with no barrier or resonance calculated, and a negative one means that the step gives out energy. Single points in PySCF, in a triple-zeta basis with diffuse functions (quadruple zeta for CCSD(T)), on ωB97X-D3(BJ) structures, with a shared spin–orbit shift and, unless the value is vertical, zero-point energy. A member may never have been made. Each ion has the lowest form that any start reached. Other isomers weren't searched for, and may lie lower. Thresholds of attachment aren't checked against measurements."], "members": [{"member": "e⁻ + TaH3 → TaH2⁻ + H", "note": "The methods disagree on the spin of TaH2⁻: the quintet is lower in PBE0-D3(BJ) and r²SCAN-D4, by up to 0.20 eV. The relaxed TaH2⁻ is taken as the triplet in every method. In the reference determinant of B2GP-PLYP-D3(BJ), TaH2⁻ is a mixture of spins (⟨S²⟩ is 2.36, against 2.00 for a pure triplet), which makes B2GP-PLYP-D3(BJ) less sure.", "ωB97M-V": 2.3, "PBE0-D3(BJ)": 2.26, "r²SCAN-D4": 2.34, "B2GP-PLYP-D3(BJ)": 2.34, "CCSD(T)": 2.14}, {"member": "e⁻ + TaH2F → TaHF⁻ + H", "note": "In the reference determinant of B2GP-PLYP-D3(BJ), TaHF⁻ is a mixture of spins (⟨S²⟩ is 2.18, against 2.00 for a pure triplet), which makes B2GP-PLYP-D3(BJ) less sure.", "ωB97M-V": 2.18, "PBE0-D3(BJ)": 2.26, "r²SCAN-D4": 2.41, "B2GP-PLYP-D3(BJ)": 2.21, "CCSD(T)": 2.09}, {"member": "e⁻ + TaHF2 → TaF2⁻ + H", "note": "The methods disagree on the spin of TaF2⁻: the singlet is lower in r²SCAN-D4, by up to 0.10 eV. The relaxed TaF2⁻ is taken as the triplet in every method. The singlet of TaHF2 lies too close to its triplet to be sure of its spin.", "ωB97M-V": 1.72, "PBE0-D3(BJ)": 1.85, "r²SCAN-D4": 2.06, "B2GP-PLYP-D3(BJ)": 1.72, "CCSD(T)": 1.67}], "agreement": {"margin": 0.05, "all methods": {"on_each_member's_sign": {"agree": 3, "disagree": 0}, "on_each_pair's_order": {"agree": 2, "disagree": 1}}, "PBE0-D3(BJ) against ωB97M-V": {"on_each_member's_sign": {"agree": 3, "disagree": 0}, "on_each_pair's_order": {"agree": 2, "disagree": 0, "too_close_to_tell": 1}, "mean_difference": 0.0567, "mean_absolute_difference_as_percent_of_the_mean_size": 4.0, "mean_absolute_difference_in_changes_between_members_as_percent_of_their_mean_size": 29.3}, "r²SCAN-D4 against ωB97M-V": {"on_each_member's_sign": {"agree": 3, "disagree": 0}, "on_each_pair's_order": {"agree": 2, "disagree": 1}, "mean_difference": 0.203, "mean_absolute_difference_as_percent_of_the_mean_size": 9.8, "mean_absolute_difference_in_changes_between_members_as_percent_of_their_mean_size": 51.7}, "B2GP-PLYP-D3(BJ) against ωB97M-V": {"on_each_member's_sign": {"agree": 3, "disagree": 0}, "on_each_pair's_order": {"agree": 3, "disagree": 0}, "mean_difference": 0.0233, "mean_absolute_difference_as_percent_of_the_mean_size": 1.1, "mean_absolute_difference_in_changes_between_members_as_percent_of_their_mean_size": 6.9}, "CCSD(T) against ωB97M-V": {"on_each_member's_sign": {"agree": 3, "disagree": 0}, "on_each_pair's_order": {"agree": 2, "disagree": 0, "too_close_to_tell": 1}, "mean_difference": -0.1, "mean_absolute_difference_as_percent_of_the_mean_size": 4.8, "mean_absolute_difference_in_changes_between_members_as_percent_of_their_mean_size": 19.0}}}]}